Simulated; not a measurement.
{"formula": "Sn5Te6", "space_group": "R-3m", "property": "phonon-limited electrical resistivity", "method": {"name": "Harmonic phonons and their coupling to the electrons by linear response in PBEsol, with spin–orbit coupling, and then the Boltzmann equation, whose result our own script scales to the converged plasma energy", "program": "dft", "known_error": "In our tests on 16 heavy metals it gave 0.6 to 1.3 times the measured resistivities, and typically 0.85 times."}, "notes": ["The mesh of phonons stands for a supercell 17 Å wide. The electrons' smearing of 0.4 eV, with which the phonons were calculated, can hide a weak charge-density wave. For the sums over the Fermi surface, the phonons and their coupling were interpolated onto a much denser mesh.", "The resistivity that is given without an axis is the inverse of the conductivity's mean over directions, the mean free path is a mean too, and the plasma energy a root mean square.", "In our tests on 19 superconductors, which were without spin–orbit coupling, λ in PBEsol missed the value inferred from experiment by a factor of 1.4 on average.", "It's in PBEsol since we don't run r²SCAN's linear response with spin–orbit coupling."], "caution": "Some of these results are doubtful; see the notes after them.", "structure": {"cell": {"a": 4.34, "c": 64.353}, "sites": [["Sn", "3a", 0, 0, 0], ["Sn", "6c", 0, 0, 0.2744], ["Sn", "6c", 0, 0, 0.4524], ["Te", "6c", 0, 0, 0.0855], ["Te", "6c", 0, 0, 0.1897], ["Te", "6c", 0, 0, 0.3617]], "relaxed_in": "r²SCAN+rVV10", "starting_structure": "a calculated one, made by putting other elements into a structure from the Materials Project or the Crystallography Open Database and relaxing it with the learned potential PET-OMat"}, "values": {"resistivity_300K_microohm_cm": 77, "resistivity_by_axis_300K_microohm_cm": {"a": 75, "c": 79}, "resistivity_rise_300K_percent_per_K": 0.34, "resistivity_77K_microohm_cm": 17, "resistivity_of_8nm_wire_along_best_of_three_axes_300K_microohm_cm": 110, "current_weighted_mean_free_path_300K_nm": 4.1, "drude_lifetime_300K_fs": 7.4, "electronic_thermal_conductivity_by_wiedemann_franz_300K_W_per_m_K": 9.6, "plasma_energy_eV": 2.9, "plasma_energy_by_axis_eV": {"a": 3.0, "c": 2.9}, "root_mean_square_fermi_speed_1e6_m_per_s": 0.49, "states_of_both_spins_at_fermi_level_per_eV_per_atom": 0.42, "electron_phonon_coupling_lambda": 0.49, "transport_electron_phonon_coupling": 0.52, "phonon_energy_below_which_half_of_the_transport_coupling_lies_meV": 7.8, "phonon_energy_below_which_half_of_the_resistivity_at_77K_lies_meV": 7.1}, "ground_state": {"method": "r²SCAN+rVV10", "program": "dft", "energy_above_hull_meV_per_atom": 0, "magnetic_order": "none"}, "notes_on_the_results": {"notes": ["The values aren't for the structure given, but for the one to which it relaxes again in PBEsol without dispersion forces or spin–orbit coupling, where its volume is 2.8% smaller and its atoms move by up to 0.14 Å.", "In μΩ cm, the resistivity is 1207 times the transport coupling, λ_tr, over the square of the plasma energy in eV, times 0.99 for how fully 300 K excites the phonons, and times 1.06 for the rest: the current favours the states that scatter least, and the bands change within kT of the Fermi level. The rise with temperature and the value at 77 K are by Ziman's formula, which at 77 K lay 10 to 80% above the full Boltzmann equation in our tests.", "The wire is a square one along a, the best of three directions at right angles, whose walls scatter every electron diffusely. Wires in other directions may differ: in our two tests on cubic metals, they gave up to 7% more in NiAl, and about twice as much in ReO₃.", "The mean free path isn't scaled to the converged plasma energy, and its convergence with the mesh for the Fermi surface wasn't checked. With an eighth of the points on the mesh for the Fermi surface, the resistivity comes out within 1%, and the wire's differs by under 1%. The full mesh's density of states is within 3% of the converged one. The phonons' own mesh wasn't refined. At q = (0, 0, 1.5) and q = (0.5, 0, 0.5) in the reciprocal axes of the cell that is given, where a distortion would double the primitive cell, the phonons are merely interpolated, so an instability there could be missed."]}, "run_times": {"this_property": ["PBEsol single point (11 atoms, 49 k-points): 4 s on 4 vCPUs (AMD EPYC 9R45).", "PBEsol relaxation (11 atoms, 169 k-points, 6 steps): 14 s on 16 vCPUs (AMD EPYC).", "PBEsol relaxation (11 atoms, 361 k-points, 4 steps): 25 s on 4 vCPUs (Intel Xeon 6975P-C).", "PBEsol+SOC DFPT electron–phonon coupling with its ground state, Boltzmann resistivity and Eliashberg equations (11 atoms, 128 k-points, 16-point q-mesh, 3,456-point fine k- and q-mesh): 1.9 h on 60 vCPUs (Intel Xeon).", "Together these used 112 vCPU-hours."]}}